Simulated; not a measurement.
{"material": "CuAu(101) on IrO₂(110) (rutile structure)", "family": "metal films on metallic oxides", "design": {"metal": "CuAu(101)", "substrate": "IrO2(110)"}, "interface": "CuAu(101) on IrO₂(110) (rutile structure)", "metal_structure": "L1₀", "model": "A clean film on a clean face, at 0 K. It is strained to a common cell with at least six of its atoms to a layer, and never to a smaller one or a multiple of that, even where the two lattices match, so it usually meets the face at many different sites. The work of adhesion is the work to part them, or twice the metal's surface energy if that is less. The contact angle follows from it by the Young–Dupré equation.", "method": "r²SCAN+rVV10 with PAW at 450 eV, in the DFT code. The learned potential PET-MAD searched for the face's reconstruction and the film's placing, and DFT relaxed the lowest that it found, with the ceramic's lower half held and the film's outer layers rigid. There is no dipole correction. Each material's crystal and surface energy, and an insulator's band edges, were calculated once beforehand, and aren't among this design's timed runs.", "check_against_measurements": {"summary": "No measurement of wetting was found for these crystals, so the values are unchecked. On insulating oxides and halides, the same method's changes were 0.73 J/m² off, against 0.84 for predicting none.", "properties": {}}, "known_limit": "There is no Hubbard U, and no spin unless the metal is a magnet, so the oxide's metal ions at the cut face may be poorly described.", "warnings": ["The film is perfectly ordered, and none of its elements is let gather at a face. Its contact angle is only formal."], "work_of_adhesion_J_per_m2": 1.92, "work_to_part_J_per_m2": 1.92, "work_to_part_before_sides_relax_J_per_m2": 2.39, "work_to_part_by_PET_MAD_J_per_m2": 1.27, "given_back_as_sides_relax_J_per_m2": {"film": 0.22, "ceramic": 0.26}, "contact_angle_degrees": 69, "metal_surface_energy_J_per_m2": 1.41, "ceramic_surface_energy_mean_of_both_faces_J_per_m2": 2.08, "first_layer_above_highest_ceramic_atom_angstrom": 1.57, "first_layer_to_nearest_ceramic_atom": {"Au–O": {"least_angstrom": 2.24, "mean_angstrom": 2.59, "film_atoms": 6, "film_atoms_near_the_least": 2, "near_means_within_angstrom": 0.35}, "Au–Ir": {"least_angstrom": 2.82, "mean_angstrom": 3.12, "film_atoms": 6, "film_atoms_near_the_least": 3, "near_means_within_angstrom": 0.35}, "Cu–O": {"least_angstrom": 1.94, "mean_angstrom": 2.19, "film_atoms": 6, "film_atoms_near_the_least": 4, "near_means_within_angstrom": 0.35}, "Cu–Ir": {"least_angstrom": 2.73, "mean_angstrom": 2.91, "film_atoms": 6, "film_atoms_near_the_least": 6, "near_means_within_angstrom": 0.35}}, "in_the_top_angstrom_of_a_cell_of_the_bare_face": "1 O", "area_angstrom2": 79.9, "film_principal_strains": [0.0474, -0.0145], "angle_as_laid_between_film_shortest_in_plane_bond_and_face_shortest_repeat_degrees": 11.3, "k_mesh": [3, 3, 1], "crystals": ["IrO₂ is indexed in P42/mnm, with a = 4.473 Å, c = 3.159 Å, as DFT relaxed it. It started from the Crystallography Open Database's entry 2101854, which PET-MAD relaxed first.", "CuAu is indexed in P4/mmm, with a = 2.845 Å, c = 3.533 Å, as DFT relaxed it. It started from the Crystallography Open Database's entry 9004223, which PET-MAD relaxed first."], "structure_relaxed_by_PET_MAD": {"cell_angstrom": [[-6.326, 6.318, 0.0], [-6.326, -6.318, 0.0], [0.0, 0.0, 28.0]], "elements": ["O", "O", "O", "O", "O", "O", "O", "O", "O", "O", "O", "O", "Ir", "Ir", "Ir", "Ir", "Ir", "Ir", "Ir", "Ir", "O", "O", "O", "O", "O", "O", "O", "O", "O", "O", "O", "O", "O", "O", "O", "O", "Ir", "Ir", "Ir", "Ir", "Ir", "Ir", "Ir", "Ir", "O", "O", "O", "O", "O", "O", "O", "O", "O", "O", "O", "O", "O", "O", "O", "O", "Ir", "Ir", "Ir", "Ir", "Ir", "Ir", "Ir", "Ir", "O", "O", "O", "O", "Cu", "Cu", "Cu", "Cu", "Cu", "Cu", "Au", "Au", "Au", "Au", "Au", "Au", "Cu", "Cu", "Cu", "Cu", "Cu", "Cu", "Au", "Au", "Au", "Au", "Au", "Au", "Cu", "Cu", "Cu", "Cu", "Cu", "Cu", "Au", "Au", "Au", "Au", "Au", "Au", "Cu", "Cu", "Cu", "Cu", "Cu", "Cu", "Au", "Au", "Au", "Au", "Au", "Au"], "positions_angstrom": [[-9.486, -3.158, 5.5], [-3.16, 0.001, 5.5], [-9.486, 0.001, 5.5], [-9.486, 3.16, 5.5], [-5.11, 4.739, 6.649], [-5.11, 1.58, 6.649], [-5.11, -4.738, 6.649], [-5.11, -1.579, 6.649], [-7.527, -1.579, 6.635], [-7.527, -4.738, 6.635], [-7.527, 1.58, 6.635], [-7.527, 4.739, 6.635], [-6.318, -3.158, 6.73], [-12.644, 0.001, 6.73], [-6.318, 0.001, 6.73], [-6.318, 3.16, 6.73], [-9.482, -1.579, 6.664], [-3.156, 1.58, 6.664], [-9.482, 1.58, 6.664], [-3.156, -1.579, 6.664], [-9.482, -3.159, 7.898], [-3.156, 0.0, 7.898], [-9.482, 0.0, 7.898], [-9.482, 3.159, 7.898], [-6.364, -3.159, 8.64], [-0.038, -0.0, 8.64], [-6.364, -0.0, 8.64], [-6.364, 3.159, 8.64], [-8.279, -1.58, 9.856], [-1.953, 1.58, 9.856], [-8.279, 1.58, 9.856], [-1.953, -1.58, 9.856], [-10.699, -1.58, 9.856], [-4.373, 1.58, 9.856], [-10.699, 1.58, 9.856], [-4.373, -1.58, 9.856], [-3.163, 3.159, 9.856], [-3.163, 0.0, 9.856], [-9.489, -0.0, 9.856], [-3.163, -3.159, 9.856], [-6.326, -1.58, 9.856], [-6.326, -4.739, 9.856], [-6.326, 1.58, 9.856], [-6.326, 4.739, 9.856], [-6.305, -3.151, 11.099], [-12.648, -0.007, 11.102], [-6.319, -0.01, 11.092], [-6.316, 3.17, 11.097], [-3.171, 3.173, 11.808], [-3.147, -0.01, 11.785], [-9.488, -0.012, 11.81], [-3.18, -3.151, 11.785], [-5.113, 4.733, 13.187], [-5.098, 1.565, 13.063], [-5.119, -4.732, 13.081], [-5.115, -1.562, 13.139], [-7.539, -1.571, 13.158], [-7.532, -4.738, 13.068], [-7.55, 1.583, 13.063], [-7.534, 4.719, 13.128], [-6.329, -3.152, 13.135], [0.003, -0.002, 13.143], [-6.329, 0.015, 13.151], [-6.322, 3.14, 13.156], [-9.488, -1.577, 13.065], [-3.148, 1.572, 12.987], [-9.5, 1.592, 12.991], [-3.16, -1.582, 13.004], [-3.17, 3.077, 14.257], [-3.018, -0.005, 14.247], [-9.505, 0.085, 14.264], [-3.265, -3.155, 14.251], [-16.302, 2.258, 15.983], [-19.373, -0.979, 15.682], [-14.152, -0.008, 15.586], [-17.219, -3.152, 15.758], [-11.958, -2.232, 15.714], [-15.225, -5.374, 15.957], [-16.857, -0.43, 16.116], [-19.728, -3.563, 15.801], [-14.474, -2.672, 16.066], [-18.006, -5.924, 15.806], [-18.918, 1.553, 15.679], [-21.932, -1.57, 16.279], [-17.732, 0.749, 18.141], [-20.756, -2.638, 18.182], [-15.578, -1.468, 18.134], [-18.722, -4.623, 18.057], [-13.399, -3.642, 18.124], [-16.731, -6.607, 18.133], [-15.014, 1.143, 17.993], [-18.187, -1.974, 18.035], [-12.981, -0.94, 18.0], [-16.09, -4.066, 18.058], [-17.161, 3.352, 18.153], [-20.292, 0.09, 18.086], [-15.845, 2.482, 20.284], [-19.008, -0.677, 20.284], [-13.736, 0.376, 20.284], [-16.899, -2.783, 20.284], [-11.628, -1.73, 20.284], [-14.79, -4.889, 20.284], [-16.372, -0.15, 20.284], [-19.535, -3.31, 20.284], [-14.263, -2.256, 20.284], [-17.426, -5.416, 20.284], [-18.481, 1.956, 20.284], [-21.644, -1.203, 20.284], [-17.089, 1.239, 22.5], [-20.252, -1.92, 22.5], [-14.981, -0.867, 22.5], [-18.144, -4.026, 22.5], [-12.872, -2.973, 22.5], [-16.035, -6.132, 22.5], [-14.453, 1.766, 22.5], [-17.616, -1.393, 22.5], [-12.345, -0.34, 22.5], [-15.508, -3.499, 22.5], [-16.562, 3.872, 22.5], [-19.725, 0.713, 22.5]]}, "structure_relaxed_by_DFT": {"cell_angstrom": [[-6.326, 6.318, 0.0], [-6.326, -6.318, 0.0], [0.0, 0.0, 28.0]], "elements": ["O", "O", "O", "O", "O", "O", "O", "O", "O", "O", "O", "O", "Ir", "Ir", "Ir", "Ir", "Ir", "Ir", "Ir", "Ir", "O", "O", "O", "O", "O", "O", "O", "O", "O", "O", "O", "O", "O", "O", "O", "O", "Ir", "Ir", "Ir", "Ir", "Ir", "Ir", "Ir", "Ir", "O", "O", "O", "O", "O", "O", "O", "O", "O", "O", "O", "O", "O", "O", "O", "O", "Ir", "Ir", "Ir", "Ir", "Ir", "Ir", "Ir", "Ir", "O", "O", "O", "O", "Cu", "Cu", "Cu", "Cu", "Cu", "Cu", "Au", "Au", "Au", "Au", "Au", "Au", "Cu", "Cu", "Cu", "Cu", "Cu", "Cu", "Au", "Au", "Au", "Au", "Au", "Au", "Cu", "Cu", "Cu", "Cu", "Cu", "Cu", "Au", "Au", "Au", "Au", "Au", "Au", "Cu", "Cu", "Cu", "Cu", "Cu", "Cu", "Au", "Au", "Au", "Au", "Au", "Au"], "positions_angstrom": [[-9.486, -3.158, 5.5], [-3.16, 0.001, 5.5], [-9.486, 0.001, 5.5], [-9.486, 3.16, 5.5], [-5.11, 4.739, 6.649], [-5.11, 1.58, 6.649], [-5.11, -4.738, 6.649], [-5.11, -1.579, 6.649], [-7.527, -1.579, 6.635], [-7.527, -4.738, 6.635], [-7.527, 1.58, 6.635], [-7.527, 4.739, 6.635], [-6.318, -3.158, 6.73], [-12.644, 0.001, 6.73], [-6.318, 0.001, 6.73], [-6.318, 3.16, 6.73], [-9.482, -1.579, 6.664], [-3.156, 1.58, 6.664], [-9.482, 1.58, 6.664], [-3.156, -1.579, 6.664], [-9.482, -3.159, 7.898], [-3.156, 0.0, 7.898], [-9.482, 0.0, 7.898], [-9.482, 3.159, 7.898], [-6.364, -3.159, 8.64], [-0.038, -0.0, 8.64], [-6.364, -0.0, 8.64], [-6.364, 3.159, 8.64], [-8.279, -1.58, 9.856], [-1.953, 1.58, 9.856], [-8.279, 1.58, 9.856], [-1.953, -1.58, 9.856], [-10.699, -1.58, 9.856], [-4.373, 1.58, 9.856], [-10.699, 1.58, 9.856], [-4.373, -1.58, 9.856], [-3.163, 3.159, 9.856], [-3.163, 0.0, 9.856], [-9.489, 0.0, 9.856], [-3.163, -3.159, 9.856], [-6.326, -1.58, 9.856], [-6.326, -4.739, 9.856], [-6.326, 1.58, 9.856], [-6.326, 4.739, 9.856], [-6.302, -3.151, 11.088], [-12.646, -0.006, 11.088], [-6.316, -0.007, 11.086], [-6.312, 3.166, 11.092], [-3.165, 3.176, 11.801], [-3.138, -0.008, 11.781], [-9.482, -0.01, 11.803], [-3.18, -3.148, 11.782], [-5.097, 4.735, 13.151], [-5.081, 1.574, 13.03], [-5.104, -4.729, 13.048], [-5.096, -1.56, 13.093], [-7.538, -1.568, 13.124], [-7.527, -4.732, 13.032], [-7.55, 1.588, 13.029], [-7.533, 4.727, 13.077], [-6.316, -3.151, 13.124], [0.012, 0.005, 13.116], [-6.315, 0.018, 13.105], [-6.318, 3.147, 13.114], [-9.481, -1.576, 13.025], [-3.138, 1.575, 12.965], [-9.493, 1.594, 12.969], [-3.151, -1.578, 12.974], [-3.146, 3.092, 14.217], [-3.002, -0.01, 14.216], [-9.504, 0.076, 14.228], [-3.252, -3.142, 14.224], [-16.309, 2.25, 15.892], [-19.403, -1.002, 15.602], [-14.141, -0.051, 15.534], [-17.291, -3.124, 15.637], [-11.958, -2.222, 15.616], [-15.18, -5.408, 15.869], [-16.89, -0.439, 16.029], [-19.787, -3.604, 15.781], [-14.471, -2.731, 15.978], [-17.986, -5.9, 15.755], [-18.897, 1.544, 15.693], [-21.959, -1.58, 16.221], [-17.767, 0.701, 18.064], [-20.795, -2.696, 18.096], [-15.611, -1.515, 18.024], [-18.769, -4.667, 17.996], [-13.453, -3.672, 18.062], [-16.779, -6.636, 18.046], [-15.058, 1.097, 17.872], [-18.219, -2.011, 17.927], [-13.018, -0.98, 17.878], [-16.136, -4.095, 17.918], [-17.2, 3.319, 18.042], [-20.322, 0.058, 17.997], [-15.829, 2.495, 20.156], [-18.992, -0.664, 20.156], [-13.721, 0.389, 20.156], [-16.884, -2.77, 20.156], [-11.612, -1.717, 20.156], [-14.775, -4.876, 20.156], [-16.356, -0.138, 20.156], [-19.519, -3.297, 20.156], [-14.248, -2.244, 20.156], [-17.411, -5.403, 20.156], [-18.465, 1.968, 20.156], [-21.628, -1.191, 20.156], [-17.074, 1.252, 22.372], [-20.237, -1.907, 22.372], [-14.965, -0.854, 22.372], [-18.128, -4.013, 22.372], [-12.856, -2.96, 22.372], [-16.019, -6.119, 22.372], [-14.438, 1.778, 22.372], [-17.601, -1.381, 22.372], [-12.329, -0.328, 22.372], [-15.492, -3.487, 22.372], [-16.546, 3.884, 22.372], [-19.71, 0.725, 22.372]]}, "run_times": ["search of a film's placings with PET-MAD (120 atoms): 103 s on 16 vCPUs (AMD EPYC).", "r²SCAN+rVV10 relaxation of a slab, 5 runs (48 to 120 atoms): 39 to 368 s each on 16 vCPUs (AMD EPYC)."]}